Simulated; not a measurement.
{"property": "capture of carriers at a defect's level", "host": "monoclinic HfO₂", "formula": "HfO2", "space_group": "P2_1/c", "defect": "an interstitial Mo", "symbol": "Mo_i", "level": "(0/-1)", "method": "Every value is calculated by DFT, and not measured, in our plane-wave PAW DFT code. Each is under its method's name: the screened hybrid HSE06; DD-r²SCAN, which is r²SCAN with a share of 1/ε∞ = 0.22 of unscreened exact exchange; the middle-range hybrid HISS; or plain r²SCAN, whose gap is too narrow. The cell has 144 sites, on r²SCAN's lattice, with one mean-value k-point and smooth cutoffs centred on 510 eV (HSE06 and HISS) and 540 eV (DD-r²SCAN and r²SCAN). Each charge's start came from a search of many sites, shapes and spins in r²SCAN and HSE06. HSE06 relaxed those starts. To find two states that a downhill path joins, one charge's structure is then given the other charge and relaxed. Each method relaxed both states at those spins, and followed each along the line through the minima, with closed shells kept unpolarised. Lower electronic states were searched for at both minima's structures, and not at the other points. The points take a looser SCF tolerance than the default, which moved a test's energy by under 0.2 meV. Where the carrier leaves its orbital on the defect, the difference of the two curves is extended as a straight line. Levels have Kumagai and Oba's correction (Phys. Rev. B 89, 195205), and count from that method's own band edges. The ions beyond the cell are added, as a second vibration that a point charge displaces, to the relaxation energies, Huang–Rhys factors, light, barriers and cross-sections. Cross-sections follow Alkauskas, Yan and Van de Walle (Phys. Rev. B 90, 075202), on each method's anharmonic curves. All take HSE06's electron–phonon coupling with the bands within 26 meV of the edge, uncorrected for the cell's charge, and a point charge's Sommerfeld factor at HSE06's harmonic mean mass. That analysis is by our own code. There is no spin–orbit coupling, dispersion term, vibrational entropy or narrowing of the gap by vibrations.", "lab_check": {"result": "This kind missed most of the marks that were set before it was compared with measurements. Only its levels passed. The figures are HSE06's, mostly for Si, Ge and GaN, and no gate oxide or silicon nitride was checked.", "levels": "Passed in HSE06 and DD-r²SCAN, and missed in the other two. 55 of 57 were found, and missed by 0.13 eV on average (10% of the gap), and by up to 0.67. DD-r²SCAN's missed by 0.13, HISS's by 0.18 and r²SCAN's by 0.28. Differences within a host missed by 0.14 eV, which is 90% of their mean size, though those over 0.2 eV had the right sign in 93% of pairs. The only three in oxides (Ga₂O₃ and ZnO) were all about 0.4 eV too shallow (34 to 71% of their depth). HSE06's gaps of GaN and AlN are 8% too narrow, and the other hybrids' 5 to 16% too wide. Oxides' gaps may be further off.", "relaxation_energies": "Missed. 20 were too large by 0.17 eV on average (53% of the measured mean), as an offset and not a factor, and the other hybrids' were larger still. In GaN about 0.07 eV of that comes from how the measured ones are defined. Changes within a host were good to 28%, and those over 0.1 eV had the right sign in 96% of pairs. Ten phonon energies were 37% too low, largely as they leave out the ions beyond the cell.", "light": "Missed. All 16 energies were too low, by 0.45 eV on average (17%; DD-r²SCAN's missed by 12% and HISS's by 11%) and by up to 1.3 in ZnO, though changes over 0.2 eV within a host all had the right sign. Ten widths in GaN were within 11% on average, but their order was unreliable.", "cross_sections": "Missed badly. 30 of 44 got a value. The 16 that release under three times their relaxation energy were off by a median factor of 10, and by up to 10⁵. The other 14 were off by a median factor of about 6,000, and by up to 10¹⁰ or more, nearly all too low, as were all 7 at attractive centres.", "barriers": "Missed. The cross-sections' own had a value for only 11, which missed by 0.02 eV on average, or as much as their size. Of the 16 classical barriers on the curves, 8 were under 0.1 eV, and the rest were 0.12 to 2.3 eV. So a high barrier or a small cross-section here doesn't show that the real capture is slow."}, "known_error": "A random sample, of 69 levels of 25 defects, was repeated in HSE06 in a cell about twice as large, at one k-point. In gaps over 2 eV the levels moved by 0.3% of the gap on average, the relaxation energies by 1.5% of their mean and the barriers by 5% of theirs. In narrower gaps those were 1.3%, 7% and 27%, the last mostly in a few cases. Cross-sections typically moved under twofold, but at worst by over 10⁵ (in Ge). By the later, fuller set of those repeats, about one in nine distances between the minima, and one in seven Huang–Rhys factors, moved by 10% or more. Searching 26 crossings in all coordinates changed their barriers by about 20% of their mean, and lowered 5 by over 0.1 eV. In a small cell, VASP's HSE06 repeated 172 sums of the two relaxation energies to 0.3% of their mean in the wider gaps, and to 0.5% in the narrower. In one more it ended in another electronic state, and was 55% higher. A barrier that rests on an extended curve is rough. Searching 47 defects again, with three times the random moves, found a state that was over 0.1 eV lower at 5 of their 154 stable charges (3%), all in oxides.", "definitions": "Q is the mass-weighted distance along the straight line from the higher charge's minimum (x = 0) to the lower's (x = 1). A charge's relaxation energy is its energy at the other's structure above its own minimum. Its phonon energy is from the cell's curvature along Q about that minimum, and its Huang–Rhys factor counts the phonons in its relaxation. A barrier on the curves is the least classical energy at which the two states meet, with the carrier at its band's edge. Tunnelling or a crossing off the line can make a real activation energy far lower, and a repulsive centre's field adds to it. Marcus's is (released − λ)²/4λ, for the mean relaxation energy λ, where the two are within twofold. A capture is inverted if it releases more than the final charge's relaxation energy. Light's energies are vertical ones, between the level and that band's edge. They're given where they lie in the gap and both charges keep the carrier on the defect, and don't show that it glows. A width is at half height, for a Gaussian. It takes one vibration along the line for all those in the cell, and so is narrower than they would give wherever soft and stiff ones both take part. A cross-section is for direct capture by many phonons alone, into one final structure, and is the coefficient over √(3kT/m), with the density-of-states mass. It leaves out capture through excited or hydrogen-like states, other vibrations, Auger capture and light, so a real one can be far larger. The carrier is taken to be in its band, though many oxides trap holes by themselves. A host's atom between the sites, with an empty site beside it, has sometimes just swung aside by about 1 Å, with its bonds whole. A small v is a vacancy.", "notes_with_values_in_HSE06_unless_they_name_another_method": ["In this host HSE06 traps a hole with no defect, about 0.11 eV from its band's edge. So a defect binds one only by as much as its level is deeper than that.", "Some of these results are doubtful; see the notes after them."], "band_gap_eV": {"HSE06": 5.72, "DD-r²SCAN": 6.58, "HISS": 6.58, "r²SCAN": 4.59}, "level_above_valence_band_eV": {"HSE06": 4.83, "DD-r²SCAN": 5.28, "HISS": 5.56, "r²SCAN": 3.96}, "distance_between_the_minima_u½Å": {"HSE06": 5.73, "DD-r²SCAN": 5.79, "HISS": 6.01, "r²SCAN": 5.55}, "longest_move_of_an_atom_Å": {"HSE06": 0.43, "DD-r²SCAN": 0.44, "HISS": 0.46, "r²SCAN": 0.43}, "part_of_each_relaxation_energy_from_ions_beyond_the_cell_eV": 0.28, "states": [{"charge": 0, "net_spin_μB": 0, "structure_in_HSE06": "One Mo lies between the sites, with 6 O at 2.08 to 2.30 Å and 4 Hf at 2.59 to 2.81 Å.", "relaxation_energy_eV": {"HSE06": 1.06, "DD-r²SCAN": 1.08, "HISS": 1.07, "r²SCAN": 1.01}, "phonon_energy_meV": {"HSE06": 24, "DD-r²SCAN": 24, "HISS": 24, "r²SCAN": 24}, "Huang_Rhys_factor": {"HSE06": 35.0, "DD-r²SCAN": 37.0, "HISS": 36.0, "r²SCAN": 34.0}}, {"charge": -1, "net_spin_μB": 1, "structure_in_HSE06": "One Mo lies between the sites, with 5 O at 2.12 to 2.36 Å and 3 Hf at 2.53 to 2.82 Å.", "relaxation_is_a_rough_one_from_an_extended_curve_in": "r²SCAN", "relaxation_energy_eV": {"HSE06": 1.2, "DD-r²SCAN": 1.25, "HISS": 1.3, "r²SCAN": 1.27}, "phonon_energy_meV": {"HSE06": 20, "DD-r²SCAN": 20, "HISS": 20, "r²SCAN": 20}, "Huang_Rhys_factor": {"HSE06": 48.0, "DD-r²SCAN": 52.0, "HISS": 54.0, "r²SCAN": 53.0}}], "electron_capture": {"reaction": "Mo_i(0) + e⁻ → Mo_i(-1)", "centre": "neutral", "energy_released_eV": {"HSE06": 0.89, "DD-r²SCAN": 1.3, "HISS": 1.02, "r²SCAN": 0.62}, "barrier_rests_on_an_extended_curve_in": "HSE06, DD-r²SCAN and HISS", "barrier_on_the_curves_eV": {"HSE06": 0.07, "DD-r²SCAN": 0.0, "HISS": 0.05}, "Marcus's_barrier_eV": {"HSE06": 0.01, "DD-r²SCAN": 0.0, "HISS": 0.01, "r²SCAN": 0.06}, "emitted_light_eV": {"DD-r²SCAN": 0.05}, "absorbed_light_that_frees_the_carrier_eV": {"HSE06": 1.94, "DD-r²SCAN": 2.39, "HISS": 2.09, "r²SCAN": 1.63}, "direct_multiphonon_cross_section_at_300_K_cm²": {"HSE06": 8.4e-16, "DD-r²SCAN": 1e-14, "HISS": 2.1e-15, "r²SCAN": 1.3e-16}, "its_range_among_the_hybrids_in_decades": 1.1, "in_HSE06": {"coupling_eV_per_u½Å": 0.011, "coupling_taken_at": "Mo_i(-1)", "Sommerfeld_factor_at_300_K": 1.0, "coefficient_at_300_K_cm³_per_s": 7.9e-09, "cross_section_cm²": {"150 K": 4.1e-16, "450 K": 1.1e-15}, "its_activation_energy_near_300_K_eV": 0.02}}, "hole_capture": {"reaction": "Mo_i(-1) + h⁺ → Mo_i(0)", "centre": "attractive", "energy_released_eV": {"HSE06": 4.83, "DD-r²SCAN": 5.28, "HISS": 5.56, "r²SCAN": 3.96}, "barrier_rests_on_an_extended_curve_in": "HSE06, DD-r²SCAN and r²SCAN", "barrier_on_the_curves_eV": {"HSE06": "over 2.5", "DD-r²SCAN": "over 2.5", "HISS": "over 2.5", "r²SCAN": "over 2.5"}, "Marcus's_barrier_eV": {"HSE06": "over 2.5", "DD-r²SCAN": "over 2.5", "HISS": "over 2.5", "r²SCAN": 1.75}, "emitted_light_eV": {"HSE06": 3.78, "DD-r²SCAN": 4.19, "HISS": 4.49, "r²SCAN": 2.95}, "its_width_at_0_K_eV": {"HSE06": 0.39, "DD-r²SCAN": 0.4, "HISS": 0.39, "r²SCAN": 0.39}, "absorbed_light_that_frees_the_carrier_eV": {"DD-r²SCAN": 6.53}, "doubts_on_the_cross_section": "In HSE06 the capture releases over three times its relaxation energy, where one vibration gives far too little, and other routes usually take over. An attractive centre often captures much faster through its hydrogen-like states.", "direct_multiphonon_cross_section_at_300_K_cm²": {"HSE06": "under 1e-24", "DD-r²SCAN": "under 1e-24", "HISS": "under 1e-24", "r²SCAN": "under 1e-24"}, "in_HSE06": {"coupling_eV_per_u½Å": 0.011, "coupling_taken_at": "Mo_i(-1)", "Sommerfeld_factor_at_300_K": 15.0}}, "agreement_between_methods": {"the_level_lies": {"in the gap's upper half": "HSE06, DD-r²SCAN, HISS and r²SCAN"}, "the_lower_barrier_on_the_curves_is": {"the electron's": "HSE06, DD-r²SCAN, HISS and r²SCAN"}, "the_electron's_capture_is": {"not inverted": "HSE06, HISS and r²SCAN", "inverted": "DD-r²SCAN"}, "the_hole's_capture_is": {"inverted": "HSE06, DD-r²SCAN, HISS and r²SCAN"}, "range_of_λ_among_the_hybrids_as_percent_of_its_mean": 5}, "atoms_in_HSE06": {"orbital_that_takes_the_carrier": "By Löwdin's projections at x = 0.5 and one k-point, which can make like atoms differ, it has 72% on Mo1 (mostly d), and 1% on the half of the atoms that is furthest from the defect.", "bonds_and_near_distances_that_change_most_Å_from_0_to_-1": ["O5–Mo1 2.266 → 3.040", "Hf5–O5 2.674 → 2.247", "Hf4–Mo1 3.163 → 2.819", "O3–Mo1 2.175 → 2.364", "O6–Mo1 2.295 → 2.142", "Hf3–Mo1 2.787 → 2.934"], "columns": "atom | place at x = 0, in Å from the defect's middle | move to x = 1, in Å | moments at x = 0 and 1, in μB | Bader charges likewise", "nearest_atoms": ["Mo1 | 0.00 0.00 0.00 | -0.29 -0.04 -0.32 | 0.00 0.86 | 0.82 0.48", "O1 | -0.71 -1.34 1.43 | 0.07 0.09 -0.03 | 0.00 0.03 | -1.33 -1.36", "O2 | -1.19 1.67 0.51 | -0.01 0.00 0.02 | 0.00 0.02 | -1.33 -1.35", "O3 | 1.78 1.02 -0.73 | 0.04 -0.04 0.09 | 0.00 0.02 | -1.39 -1.41", "O4 | -0.06 -1.86 -1.19 | 0.06 -0.11 -0.15 | 0.00 0.01 | -1.35 -1.37", "O5 | 1.09 0.90 1.77 | 0.23 0.17 0.24 | 0.00 0.03 | -1.40 -1.43", "O6 | -0.54 0.57 -2.16 | 0.12 0.10 -0.18 | 0.00 0.03 | -1.37 -1.36", "Hf1 | 1.30 -0.53 -2.19 | 0.04 0.01 -0.02 | 0.00 -0.02 | 2.56 2.53", "Hf2 | -2.37 -0.12 1.09 | -0.03 -0.01 -0.02 | 0.00 0.00 | 2.50 2.43", "Hf3 | 0.67 2.64 0.58 | 0.01 -0.07 0.03 | 0.00 0.02 | 2.64 2.66", "Hf4 | -1.80 2.10 -1.53 | 0.00 -0.06 0.05 | 0.00 0.00 | 2.75 2.62", "Hf5 | 2.51 2.12 3.68 | -0.04 -0.03 -0.04 | 0.00 0.01 | 2.77 2.77"]}, "curves_in_HSE06": {"columns": "x | Q in u½Å | the cell's energy in eV above its own minimum, of Mo_i(0) | of Mo_i(-1). Brackets mark a point that the curve leaves out, as one charge's electrons are changing their state there or before it, and a dash one that wasn't obtained.", "points": ["-0.72 | -4.11 | 2.671 | (3.635)", "-0.57 | -3.30 | 1.454 | (2.388)", "-0.41 | -2.38 | 0.625 | (1.553)", "-0.32 | -1.81 | 0.323 | (1.253)", "0.00 | 0.00 | 0.000 | (0.913)", "0.25 | 1.43 | 0.103 | 0.679", "0.50 | 2.87 | 0.306 | 0.329", "0.75 | 4.30 | 0.524 | 0.090", "1.00 | 5.73 | 0.772 | 0.000", "1.32 | 7.57 | 1.256 | 0.190", "1.55 | 8.91 | 1.887 | 0.640", "1.79 | 10.24 | (2.861) | 1.441", "2.01 | 11.50 | (4.227) | 2.646"]}, "host_crystal": {"primitive_cell_Å": ["5.1136 0.0000 -0.0068", "0.0000 5.1816 0.0000", "-0.8647 0.0000 5.2237"], "supercell_matrix": [[-1, 2, -1], [1, 2, 1], [2, -1, -1]], "nearest_image_Å": 12.4, "means_over_directions_in_r²SCAN": {"optical_permittivity": 4.55, "static_permittivity": 17.6, "mean_longitudinal_optical_phonon_meV": 83}, "masses_of_one_band_and_valley_in_HSE06": {"electron": {"density_of_states": 1.6, "harmonic_mean": 1.3}, "hole": {"density_of_states": 3.1, "harmonic_mean": 2.7}}}, "notes_on_the_results": {"notes_with_values_in_HSE06_unless_they_name_another_method": ["This Mo_i(0) lies 0.31 eV above the lowest that was found at that charge, and so is metastable. The level between the two charges' lowest states is at 5.14 eV from the valence band's edge.", "At the other charge's structure Mo_i(0) has a lower electronic state than the one whose values are given: by 0.56 eV in HSE06 (net spin 2 μB), 0.72 eV in DD-r²SCAN (net spin 2 μB), 0.66 eV in HISS (net spin 2 μB) and 0.57 eV in r²SCAN (net spin 2 μB).", "In HSE06, DD-r²SCAN and HISS the carrier changes its orbital on the defect between the minima. The curves keep to one orbital, so barriers beyond that change are less sure."]}, "run_times": ["HSE06 relaxation and search for lower electronic states in our DFT code, 4 runs (145 atoms): 31 to 84 s each on one H200.", "HSE06 in our DFT code: both charges' relaxations, the points of both curves, and the searches for lower electronic states (145 atoms): 350 s on one H200.", "HSE06 relaxation of the perfect supercell, and band edges in the primitive cell, in our DFT code (144 atoms): 19 s on one H200.", "HSE06 electron–phonon couplings with the band edges in our DFT code (145 atoms): 162 s on one H200.", "DD-r²SCAN in our DFT code: both charges' relaxations, the points of both curves, and the searches for lower electronic states (145 atoms): 429 s on one H200.", "DD-r²SCAN relaxation of the perfect supercell, and band edges in the primitive cell, in our DFT code (144 atoms): 17 s on one H200.", "HISS in our DFT code: both charges' relaxations, the points of both curves, and the searches for lower electronic states (145 atoms): 401 s on one H200.", "HISS relaxation of the perfect supercell, and band edges in the primitive cell, in our DFT code (144 atoms): 49 s on one H200.", "r²SCAN in our DFT code: both charges' relaxations, the points of both curves, and the searches for lower electronic states (145 atoms): 1,540 s on 32 vCPUs (AMD EPYC).", "r²SCAN relaxation of the perfect supercell, and band edges in the primitive cell, in our DFT code (144 atoms): 20 s on 32 vCPUs (AMD EPYC)."]}